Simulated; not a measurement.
{"step": "SiCl4* → SiCl3* + Cl*", "covered_by": "I*, 8 in the cell, or 5.2 a nm²", "face": "NbSi₂(10-12)", "about": "Part of a network of reactions for the thermal atomic layer deposition of NbSi2 on itself. The slab was cut from the crystal at rev-vdW-DF2's lattice (a = 4.810, c = 6.607 Å), and is 7.6 Å thick, with its lowest 52% of atoms held and Si outermost. In rev-vdW-DF2 it had the lowest surface energy, by only 1 to 3%, of 24 endings of 6 low-index faces that aren't polar, each in its smallest cell, at chemical potentials midway between those of the film's equilibria with its two neighbouring solids. In rev-vdW-DF2's tests of this slab with Cl, CO and an adatom, a finer k-mesh than the energies' moved an energy of adsorption by up to 0.006 eV (0.5%), a wider cell (where the site was the same) by 0.01 eV (1.0%), and more held layers by 0.03 eV (2.5%), where the percentages are of those energies' mean size.", "method": "Plane-wave PAW DFT in our DFT code. rev-vdW-DF2 made the structures and vibrations, from starts that learned potentials proposed, and r²SCAN+rVV10, optB88-vdW and RPBE are single points on those structures. optB88-vdW is close kin to rev-vdW-DF2, so their agreement shows little. RPBE has no dispersion, so it binds large fragments too weakly, to the slab and to each other. A star marks what is adsorbed. Energies are electronic, with no zero-point energy unless they say so. PET-MAD ran with D3 dispersion. The slab is Nb27Si60, with its lowest 45 atoms held, in a cell of 1.53 nm² by 27.5 Å, with a dipole correction. Its k-mesh is 2×2 shifted for structures and 3×3 shifted for energies, which are extrapolated from a Gaussian smearing of 0.2 eV. Each energy had a search for lower electronic states. rev-vdW-DF2's also tested for a magnet, and the other methods have spin only where it found one. In a bond or a structure the slab's atoms are marked (s) and the layer's (l), and z is from the slab's highest atom under the layer alone. Atoms count as bonded within 1.22 times the sum of their covalent radii plus 0.1 Å, and hollows of different stacking aren't told apart. Wavenumbers are with the slab held still, so by the reduced mass the stretch of a bond to one of its atoms is too low, by up to about half where that atom is much the lighter. The layer is held still too, so the stretch of a heavy atom's bond to one of its light atoms can be several times too low. The layer's copies are spectators, and whatever the equation names is added to them. Every structure has that same count, which stay whole on the slab but are arranged anew, and its energy is taken against the layer alone, as its own search arranged it, which needn't be the lowest way. What is added can squeeze the spectators into the rest of a small cell, which can cost more than on a wide face at this coverage. Only a metal atom that is added, bare or in a complex, may bond to spectators, and not if one of its ligands is their like. Any other bond to one counts as another species, and so as another step. Whether such a layer would form, or last at a process's temperature, isn't tested here. Each reactant and product is at its lowest found, in a cell of its own with the whole layer. But SiCl4* was sought by landing the free molecule, so a lower form may lie behind a barrier. A path may pass through such a form, and the values still count from the given one.", "the_layer_alone_in_rev-vdW-DF2": {"copies_by_their_bonds": {"I to 1 Nb and 1 Si": 6, "I to 1 Si": 2}}, "search": "The learned potential PET-MAD began 18 scans and 40 guesses with the bonds half made, tried tops in 112 further arrangements of the spectators, and refined the lowest. DFT tried 2 of its lowest paths, and a lower one may exist. Moves between sites, of the spectators too, are taken to be faster than the step.", "known_errors": ["Against 15 barriers of small molecules on Ru, Rh, Ir and NiAl, derived from measurements (three are those of functionals that match molecular beams, one of them RPBE), the mean absolute error was 0.41 eV (46% of the mean size) in rev-vdW-DF2, 0.50 (55%) in r²SCAN+rVV10, 0.35 (39%) in optB88-vdW and 0.16 (18%) in RPBE. On average rev-vdW-DF2 put the 7 from the gas 0.56 eV (77%) too low, the 5 splittings on the surface 0.29 eV (31%) too low and the 3 recombinations 0.28 eV (22%) too high. In rev-vdW-DF2, 29 differences between them of over 0.2 eV (0.87 on average) were 58% off, and 86% had the right sign. So rev-vdW-DF2 missed our pass mark (0.2 eV and 25%, with differences under 50% off and 85% right in sign). RPBE met it. Trends between faces are barely tested. No measured case had a halogen, a precursor or a large ligand, or was on Mo or a silicide.", "That check is of clean faces. Among spectators only two values were checked, water's binding among O on Ru and CO's barrier to burning among O on Rh (with 0.44 of a layer, against the measured 0.5), and the mean absolute error was 0.18 eV (20% of the mean size) in rev-vdW-DF2, 0.33 (37%) in r²SCAN+rVV10, 0.18 (21%) in optB88-vdW and 0.27 (30%) in RPBE. These are too few for a pass.", "A lower arrangement may exist. A fragment that is no step's reactant has seldom had such a start.", "Of 161 random states and tops on covered faces, a search twice as long from another seed found one lower by over 0.1 eV for 29 (18%), by 1.12 eV at most, and only a higher one for 25. It found one for 1 of the 2 that had none.", "In 14 random cases with no spin in the narrower cells, VASP's r²SCAN+rVV10 gave the saddles' heights over their two ends within 0.008 eV of this program's on average (1.0% of their mean size), and 0.04 eV at worst."], "outcome": "The top is a saddle that was converged on DFT's forces, with a negative curvature along its mode. DFT relaxations from its two sides gave the structures before and after it. Those could stop at 0.05 eV/Å, so either may be a shelf and no true minimum.", "top_above_the_reactants_eV": {"covered": {"rev-vdW-DF2": 1.21, "r²SCAN+rVV10": 1.41, "optB88-vdW": 1.26, "RPBE": 2.07, "range": "0.86 eV, 58% of their mean size (0.20 eV without RPBE)"}, "clean": {"rev-vdW-DF2": 0.45, "r²SCAN+rVV10": 0.53, "optB88-vdW": 0.5, "RPBE": 0.76}}, "top_above_the_free_molecule_eV": {"covered": {"rev-vdW-DF2": 0.75, "r²SCAN+rVV10": 0.93, "optB88-vdW": 0.65, "RPBE": 2.35, "range": "1.70 eV, 145% of their mean size (0.28 eV without RPBE)", "signs": "agree"}, "clean": {"rev-vdW-DF2": 0.04, "r²SCAN+rVV10": 0.12, "optB88-vdW": -0.02, "RPBE": 0.98}}, "rise_of_the_top_from_the_clean_face_eV": {"rev-vdW-DF2": 0.71, "r²SCAN+rVV10": 0.81, "optB88-vdW": 0.67, "RPBE": 1.37, "range": "0.70 eV, 79% of their mean size (0.14 eV without RPBE)", "signs": "agree"}, "rates": {"about": "By transition-state theory, at kT/h over the highest in free energy of the top and the two sides, with no tunnelling, diffusion or count of equivalent paths. Where two fragments meet, a constant is per site, and is to be multiplied by both coverages. The adsorbate's atoms vibrate harmonically on a rigid slab, with imaginary modes and those under 50 cm⁻¹ raised to that, which understates the entropy of what is loosely bound. They leave out the layer's own vibrations and the entropy of its arrangements. The products apart have no energy here, so no rise to them is counted.", "°C": [200, 300, 400], "forward": {"rev-vdW-DF2_zero_point_change_to_the_top_eV": -0.02, "rev-vdW-DF2_prefactor_over_the_top_at_300_°C_per_s": "6.6e+11", "log10_rate_constant_per_s": {"rev-vdW-DF2": [-0.8, 1.4, 3.0], "r²SCAN+rVV10": [-3.0, -0.4, 1.4], "optB88-vdW": [-1.4, 1.0, 2.6], "RPBE": [-10.0, -6.1, -3.5], "range": [9.2, 7.5, 6.5], "range_without_RPBE": [2.2, 1.8, 1.6]}}, "from_the_gas": {"about": "Of an ideal gas that is trapped at every collision, and then either leaves or takes this step, on 15 sites a nm². It assumes a free way to where the path begins, which may be a ready hole in the layer, so the real chance may be orders of magnitude lower.", "collisions_per_site_and_s_at_10_Pa": [6200.0, 5600.0, 5200.0], "log10_chance_per_collision_if_the_way_in_is_free": {"rev-vdW-DF2": [-12.3, -10.7, -9.5], "r²SCAN+rVV10": [-14.2, -12.3, -10.9], "optB88-vdW": [-11.2, -9.8, -8.8], "RPBE": [-29.4, -24.8, -21.6], "range": [18.2, 15.0, 12.8], "range_without_RPBE": [3.0, 2.5, 2.1]}}}, "in_rev-vdW-DF2": {"apart": {"SiCl4*": "it lies clear of the slab", "Cl*": "Cl to 1 Si"}, "along_the_path": {"before": {"eV_against_the_top_on_the_structures_mesh": -1.19, "parting_Si2–Cl3_Å": 2.03, "bonded": "it lies clear of the slab"}, "top": {"eV_against_the_top_on_the_structures_mesh": 0.0, "parting_Si2–Cl3_Å": 2.14, "bonded": "Si to 1 Si"}, "after": {"eV_against_the_top_on_the_structures_mesh": -0.57, "parting_Si2–Cl3_Å": 3.15, "bonded": "Si to 1 Si; Cl to 1 Si"}}, "at_the_top": {"bonds_to_the_slab_Å": {"Si2–Si(s)": [2.79]}, "own_bonds_Å": {"Cl1–Si2": 2.09, "Si2–Cl3": 2.14, "Si2–Cl4": 2.14, "Si2–Cl5": 2.09}, "bader_charge_e": -0.43, "bader_charges_e": {"Cl1": -0.72, "Si2": 2.42, "Cl3": -0.7, "Cl4": -0.7, "Cl5": -0.73}, "work_function_eV": {"the_layer_alone": 4.75, "with_it": 5.14}, "wavenumbers_cm-1": "81i 40 50 58 64 121 132 163 184 200 233 314 427 473 508", "to_the_nearest_spectators_Å": ["Cl3–I(l) 3.25", "Cl4–I(l) 3.26", "Cl5–I(l) 3.55"], "structure_Å": "Cl1 0.00 0.00 4.37; Si2 0.93 -0.89 2.72; Cl3 2.30 0.71 2.38; Cl4 -0.68 -2.24 2.28; Cl5 2.27 -2.32 3.45; Si(s) 0.74 -0.53 -0.03; I(l) 4.63 2.98 2.48; I(l) -2.23 -5.11 2.35; I(l) 5.11 -1.79 1.37"}}, "notes": ["In RPBE the reactant lies above the free molecule at this structure, so barriers and rates from that state mean little there."], "notes_on_the_results": {"doubts": ["The top, with the layer, moves an atom of the slab by about 0.8 Å, so it doesn't simply lie on the face as that was cut."]}, "run_times": ["a search for a fragment's layers with the learned potential PET-MAD (103 atoms): 1,825 s on 16 vCPUs (AMD EPYC).", "anneals by molecular dynamics, and relaxations with a learned potential, and not DFT (95 atoms): 102 s on one shared H100.", "relaxations with a learned potential, and not DFT (95 atoms): 1 s on one shared H100.", "rev-vdW-DF2 relaxation of a slab in our DFT code, 5 runs (95 atoms): 90 to 130 s each on 16 vCPUs (AMD EPYC).", "rev-vdW-DF2 single point on a slab in our DFT code, with a search for lower electronic states, 4 runs (95 to 100 atoms): 45 to 353 s each on 16 vCPUs (AMD EPYC).", "a search for a fragment's poses with the learned potential PET-MAD (92 atoms): 521 s on 16 vCPUs (AMD EPYC).", "a search for a step's saddles with the learned potential PET-MAD, 2 runs (92 to 100 atoms): 1,234 to 2,321 s each on 16 vCPUs (AMD EPYC).", "a search for a fragment's poses among spectators with the learned potential PET-MAD (100 atoms): 435 s on 16 vCPUs (Intel Xeon).", "rev-vdW-DF2 search for a saddle and its ends in our DFT code, with the learned potential PET-MAD choosing the steps (100 atoms): 1,088 s on 16 vCPUs (AMD EPYC).", "r²SCAN+rVV10 single point on a slab in our DFT code, with a search for lower electronic states, 2 runs (95 to 100 atoms): 211 to 311 s each on 16 vCPUs (AMD EPYC, Intel Xeon).", "optB88-vdW single point on a slab in our DFT code, with a search for lower electronic states, 2 runs (95 to 100 atoms): 77 to 136 s each on 16 vCPUs (AMD EPYC, Intel Xeon).", "RPBE single point on a slab in our DFT code, with a search for lower electronic states, 2 runs (95 to 100 atoms): 55 to 89 s each on 16 vCPUs (AMD EPYC, Intel Xeon).", "rev-vdW-DF2 force constants of an adsorbate by finite differences in our DFT code (100 atoms): 755 s on 16 vCPUs (Intel Xeon)."]}